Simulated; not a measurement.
{"formula": "K2Co3V2O8(OH)2", "space_group": "C2/m", "property": "lattice thermal conductivity", "of": {"temperature_K": 600}, "method": {"name": "the phonons' Boltzmann equation with three-phonon, four-phonon and isotope scattering but none by spins, and wave-like tunnelling between branches, on forces from r²SCAN+U", "program": "The DFT code, phono3py 4.13 and FourPhonon 1.3, with our own scripts for the force constants", "known_error": "In our tests near 300 K, some in PBEsol, crystals that were too anharmonic for this method or had imaginary modes came out at 0.3 to 4 times the measured value."}, "notes": ["The crystal is taken as perfectly ordered, and any mixing of its elements on one kind of site, as in a solid solution, would usually lower the conductivity, and greatly if their masses differ widely.", "An element's sites are numbered in the order in which the structure lists them.", "Wavevectors q are in the reciprocal axes of the conventional cell.", "The remaining notes are on the crystal's structure and ground state.", "In our tests on oxides, the gap in r²SCAN with a U missed measured ones by 0.5 eV on average, and was about as often too wide as too narrow.", "r²SCAN+U can choose the wrong magnetic order, or give one to a crystal that really has none."], "caution": "Some of these results are doubtful; see the notes after them.", "values": {"conductivity_W_per_m_K": null}, "structure": {"cell": {"a": 15.1, "b": 5.97, "c": 5.25, "beta": 104.72}, "sites": [["K", "4i", 0.2352, 0, 0.2949], ["Co", "2a", 0, 0, 0], ["Co", "4h", 0, 0.261, 0.5], ["V", "4i", 0.3818, 0, 0.9112], ["O", "4i", 0.0704, 0, 0.7158], ["O", "4i", 0.2665, 0, 0.8213], ["O", "4i", 0.4174, 0, 0.2534], ["O", "8j", 0.0823, 0.2613, 0.2222], ["H", "4i", 0.1369, 0, 0.7523]], "relaxed_in": "r²SCAN+U (U = 2.3 eV on Co and 1 eV on V)", "starting_structure": "a calculated one from the Open Quantum Materials Database"}, "ground_state": {"method": "r²SCAN+U", "program": "dft", "energy_above_hull_meV_per_atom": 0, "magnetic_order": "antiferromagnetic"}, "notes_on_the_results": {"notes": ["The conductivity isn't settled, since the calculation gives its phonons a mean width of 9.5% of their frequencies, which is too wide for the method, whose limit is 8%. That width may be the method's error, since the crystal has stiff bonds, with phonons up to 3594 cm⁻¹, and where such bonds swing, as in a molecular ion, this method can overstate four-phonon scattering. Without four-phonon scattering, whose calculated rates are unsure once they are so high, the mean width would be 4.6%. The fitted force constants give no imaginary phonon.", "The solution itself came to 1.98 W/(m K), as a mean over directions. That and the figures below may be far off, and count as no values. In our tests, crystals that were too anharmonic mostly came out at 0.4 to 0.9 times their measured conductivities, but CuI at 4 times. The force constants were fitted to the forces in 38 randomly displaced supercells, with Born charges found by perturbation theory with PBEsol+U, on the crystal as relaxed in that, with a U of 3.32 eV on Co and 2.4 eV on V.", "By direction, the solution came to 1.46 W/(m K) along a, 2.20 along b and 2.32 along c, and its principal values are 1.42, 2.20 and 2.32. The lowest lies 3° from the normal to b and c.", "The forces are those of the antiferromagnetic state that was calculated, at 0 K. Its spins or orbitals then have less symmetry than the crystal, so the fit averages the force constants over their domains, and misses the harmonic forces by 1.1%. Heat that the spins carry is left out, and so is their scattering of phonons. That scattering would lower the lattice's part, above all where the spins are disordered. In our test at 300 K, MnF₂, MnO and MnTe, and NiO and Fe₂O₃ with a U, came out at 0.7 to 1.4 times their measured conductivities, but Cr₂O₃ at 3.4 times.", "The heat capacity is 3.03 MJ/(m³ K). In displacements as large as classical thermal motion's, the cubic forces are 23% of the harmonic ones. The strongest bonds set that figure, which says little of a loosely held atom. Over all the modes, most of which carry little heat, the phonons' widths are on average 9.5% of their frequencies, and would be 4.6% without four-phonon scattering. Four-phonon collisions make 20% of the scattering of those that carry the heat.", "Half of the heat is carried by phonons below 54 cm⁻¹, and nine tenths below 168, in a spectrum that reaches 3594 and whose widest gap runs from 928 to 3555. Half is carried by free paths of over 14 nm, in modes that hold 0.47% of the heat capacity. Half is carried by phonons that are faster than 3.0 km/s, and half by those that live longer than 4.1 ps. These medians follow whichever modes still carry the heat, so more scattering can raise them.", "By frequency, in steps of 50 cm⁻¹ from zero, the shares of the heat are 45, 36, 7, 4, 2, 0, 1 and 1%, with 4% above 400. By branch, counted from the lowest at each wavevector, the first 6 carry 24, 30, 25, 2, 1 and 1%, and the other 51 together 18%.", "These are the 8 modes with the largest shares of the heat on this mesh of 378 wavevectors, each with its number of equivalent wavevectors, its frequency, speed and lifetime, and their joint share: branch 3 at q = (0, 0, 1/9), ×2, 47 cm⁻¹, 6.4 km/s, 7.6 ps, 3.7%; branch 2 at q = (0, 1/7, 0), ×2, 26 cm⁻¹, 3.3 km/s, 24 ps, 3.6%; branch 3 at q = (0, 1/7, 1/9), ×4, 65 cm⁻¹, 5.8 km/s, 4.3 ps, 3.2%; branch 3 at q = (0, 1/7, 0), ×2, 48 cm⁻¹, 5.8 km/s, 6.6 ps, 3.2%; branch 2 at q = (1/3, 0, 0), ×2, 19 cm⁻¹, 2.5 km/s, 38 ps, 3.0%; branch 3 at q = (1/3, 1/7, 0), ×4, 54 cm⁻¹, 5.0 km/s, 4.9 ps, 2.8%; branch 3 at q = (1/3, 1/7, −1/9), ×4, 67 cm⁻¹, 5.5 km/s, 4.1 ps, 2.7%; branch 1 at q = (1/3, 1/7, 0), ×4, 31 cm⁻¹, 3.0 km/s, 11 ps, 2.2%. The modes nearest Γ also stand for the longer waves that the mesh misses, so their shares, and those of the lowest frequencies, depend on the mesh. The four-phonon rates are sampled at random, so the lifetime and share of a mode that is scattered mostly that way can be far off.", "It would be 25% higher without four-phonon scattering, the same with one isotope of each element, and the same by relaxation times, which treat every collision as resisting the flow. Tunnelling between modes gives 32% of it, or 0.63 W/(m K), which is left out of the shares of the heat above. Our own correction for the longest sound waves, which phono3py's mesh samples poorly, gives 12% of the conductivity. In grains of 100 nm, whose walls scatter every phonon, it is 1.73 W/(m K), or 87% as much. That includes 0.63 W/(m K) of tunnelling, which was calculated again with the walls' scattering added to the modes' widths. Of the heat in those grains, tunnelling aside, half is carried below 59 cm⁻¹ and nine tenths below 205, and the lowest three branches carry 74%. With tunnelling, the conductivity within such a grain is 1.30 W/(m K) along a, 1.91 along b and 2.04 along c. Tunnelling isn't calculated again for the mean values without four-phonon scattering and with one isotope of each element, but is held at 0.63 W/(m K).", "By the fitted force constants, the lowest optical mode at Γ is 86 cm⁻¹, moving the atoms mostly along b, with 78% of its kinetic energy on K and 14% on O (10% on O2); and the lowest mode of the waves that double the cell, at the zone-boundary point q = (1, 0, 0), is 37 cm⁻¹, moving the atoms mostly along b, with 41% of its kinetic energy on Co (27% on Co2 and 14% on Co1), 31% on O (14% on O4) and 21% on V. Under 40 cm⁻¹ the fit can be off by tens of cm⁻¹, and can hide a weak instability. A mode can be low because its atoms are heavy, so these shares needn't show which atom is held most loosely.", "At 600 K its phonons are strongly damped. Heat then also shifts their frequencies, which is left out, and can change the value by a third or more. The widths and the four-phonon share may be too high, and the conductivity too low, since the crystal has stiff bonds, with phonons up to 3594 cm⁻¹, and where such bonds swing, as in a molecular ion, this method can overstate four-phonon scattering. Hydrogen's zero-point motion is large, and its effect on the force constants is left out. In our test, r²SCAN gave LiH 1.5 times its measured conductivity, and NaH 3 times a pressed pellet's.", "A separate calculation of its harmonic spectrum, by frozen waves, found no imaginary mode at its own wavevectors."]}, "run_times": {"this_property": ["Drawing of randomly displaced supercells: 3 s on 4 vCPUs (AMD EPYC).", "r²SCAN+U single point, 42 runs (spin-polarised): from 34 s (114 atoms, 2 k-points) to 14 min (114 atoms, 2×2×2 k-mesh) on 16 vCPUs (AMD EPYC), summing to 1.9 h.", "PBEsol+U single point, 3 runs (38 atoms, spin-polarised): from 14 s (24 k-points) to 53 s (105 k-points) on 16 vCPUs (AMD EPYC), summing to 87 s.", "PBEsol+U search for the lowest filling of the orbitals (38 atoms, 8 k-points, spin-polarised, light settings): 12 min on 4 vCPUs (AMD EPYC).", "PBEsol+U relaxation (38 atoms, 24 k-points, spin-polarised, 7 steps): 27 s on 16 vCPUs (AMD EPYC).", "PBEsol+U single point with band energies, 3 runs (38 atoms, 105 k-points, spin-polarised): from 45 s (bands at 30 k-points) to 75 s (bands at 110 k-points) on 16 vCPUs (AMD EPYC), summing to 2.9 min.", "PBEsol+U DFPT permittivity and Born charges with their ground state (38 atoms, 40 k-points, 80-point k-mesh for the field's response in a reduced basis, spin-polarised): 9.8 min on 32 vCPUs (AMD EPYC).", "phono3py and FourPhonon, phonon Boltzmann transport with three-phonon scattering and randomly sampled four-phonon processes, after a fit of force constants to given forces (19 atoms, 378 three-phonon q-points): 7.4 min on 16 vCPUs (AMD EPYC).", "Together these used 40 vCPU-hours."]}}